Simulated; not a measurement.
{"formula": "CsTlPb2Br6", "space_group": "R3", "property": "electric field gradients and quadrupole couplings", "method": {"name": "r²SCAN+rVV10", "program": "dft", "known_error": "In our tests on 74 crystals, 83 quadrupole couplings of various elements lay typically 10% from the measured ones, and within 25% four times in five, though small ones can be far off."}, "notes": ["The gradients are for atoms at rest. Vzz is the tensor's principal value of largest size. A coupling is the size of eQVzz/h, for the isotope's tabulated quadrupole moment Q (Stone, IAEA, INDC(NDS)-0833, 2021). A site's number counts its element's sites in the structure's order.", "Spin–orbit coupling is left out, which can move the gradients at and beside Tl and Pb. In our tests it moved some heavy elements' by next to nothing, and Bi's in Bi₂Se₃ by over half.", "We haven't compared a gradient at Tl, Pb1 and Pb2 with measurement, so the known error doesn't cover it.", "The remaining notes are on the crystal's structure and ground state.", "Without spin–orbit coupling, the gap in r²SCAN+rVV10 of a halide of Tl or Pb is typically about 10% too narrow.", "With spin–orbit coupling a gap in r²SCAN+rVV10 is usually too narrow, so it needn't be nearer the real one than the gap without."], "values": {"sites": {"Cs": {"Vzz_1e21_V_per_m2": 4.25, "asymmetry": 0.0, "isotope": "133Cs", "quadrupole_coupling_size_MHz": 0.352, "highest_NQR_line_MHz": 0.076}, "Tl": {"Vzz_1e21_V_per_m2": 2.56, "asymmetry": 0.0}, "Pb1": {"Vzz_1e21_V_per_m2": 1.45, "asymmetry": 0.0}, "Pb2": {"Vzz_1e21_V_per_m2": 3.91, "asymmetry": 0.0}, "Br1": {"Vzz_1e21_V_per_m2": 16.0, "asymmetry": 0.29, "Vzz_axis": "at 18° to its shortest bond (to Pb)", "isotope": "79Br", "quadrupole_coupling_size_MHz": 119, "highest_NQR_line_MHz": 60.6}, "Br2": {"Vzz_1e21_V_per_m2": 17.6, "asymmetry": 0.21, "Vzz_axis": "at 13° to its shortest bond (to Pb)", "isotope": "79Br", "quadrupole_coupling_size_MHz": 131, "highest_NQR_line_MHz": 66.2}}}, "structure": {"cell": {"a": 8.263, "c": 19.63}, "sites": [["Cs", "3a", 0, 0, 0], ["Tl", "3a", 0, 0, 0.473], ["Pb", "3a", 0, 0, 0.2529], ["Pb", "3a", 0, 0, 0.7581], ["Br", "9b", 0.0112, 0.4043, 0.5113], ["Br", "9b", 0.0186, 0.5805, 0.0143]], "relaxed_in": "r²SCAN+rVV10", "starting_structure": "a calculated one from the Alexandria database"}, "ground_state": {"method": "r²SCAN+rVV10", "program": "dft", "energy_above_hull_meV_per_atom": 51, "magnetic_order": "none"}, "notes_on_the_results": {"notes": ["By Löwdin's projections, Br1's p orbital along the axis of Vzz holds 1.68 electrons, and the two across it 1.87 each on average; Br2's p orbital along the axis of Vzz holds 1.68 electrons, and the two across it 1.87 each on average. These counts move charge from anions to cations, so they compare only between sites with like neighbours, and to about 0.03 electron. In our tests an imbalance of under 0.2 electron followed the gradient poorly."]}, "run_times": {"this_property": ["r²SCAN+rVV10 single point with electric field gradients (10 atoms, 5×5×5 k-mesh): 65 s on 4 vCPUs (Intel Xeon).", "r²SCAN+rVV10 single point (10 atoms, 5×5×5 k-mesh): 60 s on 4 vCPUs (Intel Xeon).", "Together these used 8.3 vCPU-minutes."]}}